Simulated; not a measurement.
{"material": "BiAlO₃/NaTaO₃ on NaTaO₃(001)", "family": "junctions of perovskite oxides", "design": {"substrate": "NaTaO3", "face": "001", "first": "BiAlO3", "second": "NaTaO3"}, "junction": "BiAlO₃/NaTaO₃ on NaTaO₃(001)", "structure": "perovskite", "substrate": "NaTaO₃", "face": "(001)", "method": {"program": "dft", "version": "0.2.0 for most permittivities and relaxations of superlattices", "settings": "PAW at 520 eV. Each layer is relaxed in r²SCAN as a strained bulk crystal. Its band edges are those of a dielectric-dependent hybrid, which is PBE0 with its share of exact exchange set once to the inverse of the layer's electronic permittivity in r²SCAN. r²SCAN adds the shifts from a finer k-mesh and from spin–orbit coupling. The potentials at the atoms of an r²SCAN superlattice line up the two layers, whose middles are held while the interfaces relax, and the barriers are the mean of its two interfaces'."}, "check_against_measurements": {"summary": "The barrier for holes was compared with five measured junctions (Schafranek et al., 2011; Treske et al., 2015; Baniecki et al., 2017; Kim et al., 2019; Hoffmann et al., 2026), which are too few for a verdict. Two of the five are photoemission values that their authors think 0.3 and 0.4 eV too small, and two more junctions were left out since laboratories disagree. Its mean error was 0.58 eV in a value, more than the measured values' mean size of 0.34 eV, and 0.43 eV in a change between two junctions, which beats predicting no change (0.73 eV) only through one of the five. Two barriers calculated as 1.1 eV were measured as 0.16 and 0.30 eV, and one calculated as −0.54 eV as 0.15 eV. HSE06, which hadn't been chosen beforehand, did better on the same five, with 0.37 eV in a value and 0.16 eV in a change. The barrier for electrons did worse than predicting no change, with a mean error of 1.2 eV on six junctions, whose values were derived from valence offsets and gaps, or from tunnelling fits that their authors call underestimates (Kim et al., 2017 and 2019; Cho et al., 2021). Alloys and the gaps are unchecked.", "properties": {"barrier for holes": {"bar": "missed, with too few cases, an error in a change of 0.43 eV, against a bar of 0.35 and 0.73 for predicting no change, and an error in a value of 0.58 eV, against a bar of 0.17", "least_change_taken_as_resolved": "0.75 eV"}}, "failed": {"barrier for electrons": "an error in a change of 0.83 eV, against a bar of 0.13 and 0.27 for predicting no change"}}, "warnings": "An alloy is one small ordered cell, the interfaces are undoped, and the atoms don't vibrate. Whether a layer could be grown, or would relax its strain, separate or take another structure, is untested. Each bulk layer keeps a centre of inversion, so a ferroelectric is calculated unpolarised. The superlattice's free planes can polarise. In five junctions with a titanate, barring their moves in the plane changed the r²SCAN line-up by up to 0.05 eV. Relaxed in the DFT code's r²SCAN, eleven alloys' lattice constants lay from 0.1% below to 0.8% above the interpolated ones, so an alloy's strains can be out by that much. Two B cations in equal amounts are in rock-salt order, whose gap may be far from a random alloy's. The layers share an AO plane at one interface and a BO₂ plane at the other, and the barriers are the mean of the two. Those planes leave no charge even where the cations' valences differ, so any electron gas is left out.", "definitions": "The barrier for electrons is the second layer's conduction edge less the first's, and that for holes is the first's valence edge less the second's. Of the four methods, the last is the result, and the only one that the check against measurements speaks of. The substrate only sets the lattice in the plane. Strain is positive under tension, against a lattice that in an alloy is interpolated linearly between calculated ones.", "barriers_from_the_first_layer_into_the_second_eV": {"r²SCAN": {"electrons": 0.292, "holes": 0.422}, "HSE06": {"electrons": 0.563, "holes": 0.489}, "dielectric-dependent hybrid": {"electrons": 0.639, "holes": 0.672}, "that hybrid with spin–orbit coupling": {"electrons": 0.993, "holes": 0.627}}, "calculated_alignment": "straddling (type I)", "layers": [{"material": "BiAlO₃", "is_an_ordered_model_of_an_alloy": false, "strains_along_the_cell_vectors_in_the_plane_percent": [2.62, 2.62], "principal_strains_in_the_plane_percent": [2.62, 2.62], "strain_along_the_growth_percent": -1.49, "mean_bonds_A": {"Al–O": 1.937}, "mean_B_O_B_angles_degrees": {"in the plane": 164.4, "across the plane": 159.8}, "electronic_permittivity_r2scan": 5.7, "share_of_exact_exchange": 0.175, "orbitals_of_the_edges_r2scan": {"valence": {"O 2s": 0.005, "O 2p": 0.839, "Al 3p": 0.007, "Bi 6s": 0.122, "Bi 6p": 0.025}, "conduction": {"O 2s": 0.123, "O 2p": 0.08, "Al 3s": 0.012, "Bi 6p": 0.784}}, "gap_eV": {"r²SCAN": 2.485, "HSE06": 3.128, "dielectric-dependent hybrid": 3.274, "that hybrid with spin–orbit coupling": 2.861}, "structure_before_relaxing_A": {"symbols": ["O", "O", "O", "O", "O", "O", "O", "O", "O", "O", "O", "O", "Al", "Al", "Al", "Al", "Bi", "Bi", "Bi", "Bi"], "cell": [[5.49, 0.0, 0.0], [0.0, 5.49, 0.0], [0.0, 0.0, 7.448654]], "positions": [[1.23525, 1.50975, -0.186242], [3.98025, 1.23525, 0.186242], [1.50975, 4.25475, -0.186242], [4.25475, 3.98025, 0.186242], [0.274462, 0.0, 1.862163], [2.470538, 2.745, 1.862163], [1.23525, 1.50975, 3.910569], [3.98025, 1.23525, 3.538085], [1.50975, 4.25475, 3.910569], [4.25475, 3.98025, 3.538085], [-0.274462, 0.0, 5.58649], [3.019462, 2.745, 5.58649], [0.0, 0.0, 0.0], [2.745, 2.745, 0.0], [0.0, 0.0, 3.724327], [2.745, 2.745, 3.724327], [2.745, 0.0, 1.862163], [0.0, 2.745, 1.862163], [2.745, 0.0, 5.58649], [0.0, 2.745, 5.58649]]}, "structure_after_relaxing_A": {"symbols": ["O", "O", "O", "O", "O", "O", "O", "O", "O", "O", "O", "O", "Al", "Al", "Al", "Al", "Bi", "Bi", "Bi", "Bi"], "cell": [[5.49, 0.0, 0.0], [0.0, 5.49, 0.0], [0.0, 0.0, 7.452246]], "positions": [[1.411031, 1.335146, 7.191742], [4.156031, 1.409854, 0.260504], [1.333969, 4.080146, 7.191742], [4.078969, 4.154854, 0.260504], [0.303349, 0.136115, 1.863061], [2.441651, 2.881115, 1.863061], [1.411031, 1.335146, 3.986627], [4.156031, 1.409854, 3.465619], [1.333969, 4.080146, 3.986627], [4.078969, 4.154854, 3.465619], [5.186651, -0.136115, 5.589184], [3.048349, 2.608885, 5.589184], [-0.0, 0.0, 0.0], [2.745, 2.745, 0.0], [0.0, 0.0, 3.726123], [2.745, 2.745, 3.726123], [2.840397, -0.309724, 1.863061], [-0.095397, 2.435276, 1.863061], [2.649603, 0.309724, 5.589184], [0.095397, 3.054724, 5.589184]]}}, {"material": "NaTaO₃", "is_an_ordered_model_of_an_alloy": false, "strains_along_the_cell_vectors_in_the_plane_percent": [0.0, 0.0], "principal_strains_in_the_plane_percent": [0.0, 0.0], "strain_along_the_growth_percent": 0.16, "mean_bonds_A": {"Ta–O": 1.981}, "mean_B_O_B_angles_degrees": {"in the plane": 156.8, "across the plane": 158.1}, "electronic_permittivity_r2scan": 4.75, "share_of_exact_exchange": 0.211, "orbitals_of_the_edges_r2scan": {"valence": {"O 2p": 0.992, "Ta 5d": 0.005}, "conduction": {"O 2p": 0.016, "Ta 5d": 0.984}}, "gap_eV": {"r²SCAN": 3.199, "HSE06": 4.18, "dielectric-dependent hybrid": 4.585, "that hybrid with spin–orbit coupling": 4.481}, "structure_before_relaxing_A": {"symbols": ["O", "O", "O", "O", "O", "O", "O", "O", "O", "O", "O", "O", "Ta", "Ta", "Ta", "Ta", "Na", "Na", "Na", "Na"], "cell": [[5.49, 0.0, 0.0], [0.0, 5.49, 0.0], [0.0, 0.0, 7.765]], "positions": [[1.23525, 1.50975, -0.194101], [3.98025, 1.23525, 0.194101], [1.50975, 4.25475, -0.194101], [4.25475, 3.98025, 0.194101], [0.274534, 0.0, 1.94125], [2.470466, 2.745, 1.94125], [1.23525, 1.50975, 4.076601], [3.98025, 1.23525, 3.688399], [1.50975, 4.25475, 4.076601], [4.25475, 3.98025, 3.688399], [-0.274534, 0.0, 5.82375], [3.019534, 2.745, 5.82375], [0.0, 0.0, 0.0], [2.745, 2.745, 0.0], [0.0, 0.0, 3.8825], [2.745, 2.745, 3.8825], [2.745, 0.0, 1.94125], [0.0, 2.745, 1.94125], [2.745, 0.0, 5.82375], [0.0, 2.745, 5.82375]]}, "structure_after_relaxing_A": {"symbols": ["O", "O", "O", "O", "O", "O", "O", "O", "O", "O", "O", "O", "Ta", "Ta", "Ta", "Ta", "Na", "Na", "Na", "Na"], "cell": [[5.49, 0.0, 0.0], [0.0, 5.49, 0.0], [0.0, 0.0, 7.777062]], "positions": [[1.161782, 1.581372, 7.510823], [3.906782, 1.163628, 0.266239], [1.583218, 4.326372, 7.510823], [4.328218, 3.908628, 0.266239], [0.368506, 0.07381, 1.944266], [2.376494, 2.81881, 1.944266], [1.161782, 1.581372, 4.15477], [3.906782, 1.163628, 3.622292], [1.583218, 4.326372, 4.15477], [4.328218, 3.908628, 3.622292], [5.121494, -0.07381, 5.832797], [3.113506, 2.67119, 5.832797], [0.0, 0.0, 0.0], [2.745, 2.745, 0.0], [0.0, 0.0, 3.888531], [2.745, 2.745, 3.888531], [2.760424, -0.127919, 1.944266], [-0.015424, 2.617081, 1.944266], [2.729576, 0.127919, 5.832797], [0.015424, 2.872919, 5.832797]]}}], "superlattice": {"thicknesses_A": {"BiAlO₃": 20.5, "NaTaO₃": 25.3}, "atoms_held": [1, 3, 6, 8, 11, 14, 17, 20, 23, 26, 29, 31, 34, 36, 39, 42, 45, 48, 51, 53, 56, 59, 63, 66, 70, 73, 76, 79, 82, 85, 89, 92, 95, 98, 102, 105, 108, 111, 115, 118], "structure_before_relaxing_A": {"symbols": ["O", "O", "O", "O", "O", "O", "O", "O", "O", "O", "O", "O", "O", "O", "O", "O", "O", "O", "O", "O", "O", "O", "O", "O", "O", "O", "O", "O", "O", "O", "O", "O", "O", "Al", "Al", "Al", "Al", "Al", "Al", "Al", "Al", "Al", "Al", "Al", "Bi", "Bi", "Bi", "Bi", "Bi", "Bi", "Bi", "Bi", "Bi", "Bi", "Bi", "O", "O", "O", "O", "O", "O", "O", "O", "O", "O", "O", "O", "O", "O", "O", "O", "O", "O", "O", "O", "O", "O", "O", "O", "O", "O", "O", "O", "O", "O", "O", "O", "O", "O", "O", "O", "O", "O", "O", "Ta", "Ta", "Ta", "Ta", "Ta", "Ta", "Ta", "Ta", "Ta", "Ta", "Ta", "Ta", "Ta", "Na", "Na", "Na", "Na", "Na", "Na", "Na", "Na", "Na", "Na", "Na", "Na", "Na"], "cell": [[5.49, 0.0, 0.0], [0.0, 5.49, 0.0], [0.0, 0.0, 45.769128]], "positions": [[1.411031, 1.335146, 45.508624], [1.411031, 1.335146, 7.191742], [1.411031, 1.335146, 14.643988], [4.156031, 1.409854, 7.71275], [4.156031, 1.409854, 15.164996], [1.333969, 4.080146, 45.508624], [1.333969, 4.080146, 7.191742], [1.333969, 4.080146, 14.643988], [4.078969, 4.154854, 7.71275], [4.078969, 4.154854, 15.164996], [0.303349, 0.136115, 1.863061], [0.303349, 0.136115, 9.315307], [0.303349, 0.136115, 16.767553], [2.441651, 2.881115, 1.863061], [2.441651, 2.881115, 9.315307], [2.441651, 2.881115, 16.767553], [1.411031, 1.335146, 3.986627], [1.411031, 1.335146, 11.438873], [1.411031, 1.335146, 18.891119], [4.156031, 1.409854, 3.465619], [4.156031, 1.409854, 10.917865], [4.156031, 1.409854, 18.370111], [1.333969, 4.080146, 3.986627], [1.333969, 4.080146, 11.438873], [1.333969, 4.080146, 18.891119], [4.078969, 4.154854, 3.465619], [4.078969, 4.154854, 10.917865], [4.078969, 4.154854, 18.370111], [5.186651, 5.353885, 5.589184], [5.186651, 5.353885, 13.04143], [3.048349, 2.608885, 5.589184], [3.048349, 2.608885, 13.04143], [3.048349, 2.608885, 20.493676], [0.0, 0.0, 0.0], [0.0, 0.0, 7.452246], [0.0, 0.0, 14.904492], [2.745, 2.745, 7.452246], [2.745, 2.745, 14.904492], [0.0, 0.0, 3.726123], [0.0, 0.0, 11.178369], [0.0, 0.0, 18.630615], [2.745, 2.745, 3.726123], [2.745, 2.745, 11.178369], [2.745, 2.745, 18.630615], [2.840397, 5.180276, 1.863061], [2.840397, 5.180276, 9.315307], [2.840397, 5.180276, 16.767553], [5.394603, 2.435276, 1.863061], [5.394603, 2.435276, 9.315307], [5.394603, 2.435276, 16.767553], [2.649603, 0.309724, 5.589184], [2.649603, 0.309724, 13.04143], [0.095397, 3.054724, 5.589184], [0.095397, 3.054724, 13.04143], [0.095397, 3.054724, 20.493676], [1.161782, 1.581372, 22.171703], [1.161782, 1.581372, 29.948765], [1.161782, 1.581372, 37.725827], [3.906782, 1.163628, 22.704181], [3.906782, 1.163628, 30.481243], [3.906782, 1.163628, 38.258305], [3.906782, 1.163628, 0.266239], [1.583218, 4.326372, 22.171703], [1.583218, 4.326372, 29.948765], [1.583218, 4.326372, 37.725827], [4.328218, 3.908628, 22.704181], [4.328218, 3.908628, 30.481243], [4.328218, 3.908628, 38.258305], [4.328218, 3.908628, 0.266239], [0.368506, 0.07381, 24.382208], [0.368506, 0.07381, 32.15927], [0.368506, 0.07381, 39.936332], [2.376494, 2.81881, 24.382208], [2.376494, 2.81881, 32.15927], [2.376494, 2.81881, 39.936332], [1.161782, 1.581372, 26.592712], [1.161782, 1.581372, 34.369774], [1.161782, 1.581372, 42.146836], [3.906782, 1.163628, 26.060234], [3.906782, 1.163628, 33.837296], [3.906782, 1.163628, 41.614358], [1.583218, 4.326372, 26.592712], [1.583218, 4.326372, 34.369774], [1.583218, 4.326372, 42.146836], [4.328218, 3.908628, 26.060234], [4.328218, 3.908628, 33.837296], [4.328218, 3.908628, 41.614358], [5.121494, 5.41619, 20.493677], [5.121494, 5.41619, 28.270739], [5.121494, 5.41619, 36.047801], [5.121494, 5.41619, 43.824863], [3.113506, 2.67119, 28.270739], [3.113506, 2.67119, 36.047801], [3.113506, 2.67119, 43.824863], [0.0, 0.0, 22.437942], [0.0, 0.0, 30.215004], [0.0, 0.0, 37.992066], [2.745, 2.745, 22.437942], [2.745, 2.745, 30.215004], [2.745, 2.745, 37.992066], [2.745, 2.745, -0.0], [0.0, 0.0, 26.326473], [0.0, 0.0, 34.103535], [0.0, 0.0, 41.880597], [2.745, 2.745, 26.326473], [2.745, 2.745, 34.103535], [2.745, 2.745, 41.880597], [2.760424, 5.362081, 24.382208], [2.760424, 5.362081, 32.15927], [2.760424, 5.362081, 39.936332], [5.474576, 2.617081, 24.382208], [5.474576, 2.617081, 32.15927], [5.474576, 2.617081, 39.936332], [2.729576, 0.127919, 20.493677], [2.729576, 0.127919, 28.270739], [2.729576, 0.127919, 36.047801], [2.729576, 0.127919, 43.824863], [0.015424, 2.872919, 28.270739], [0.015424, 2.872919, 36.047801], [0.015424, 2.872919, 43.824863]]}, "structure_after_relaxing_A": {"symbols": ["O", "O", "O", "O", "O", "O", "O", "O", "O", "O", "O", "O", "O", "O", "O", "O", "O", "O", "O", "O", "O", "O", "O", "O", "O", "O", "O", "O", "O", "O", "O", "O", "O", "Al", "Al", "Al", "Al", "Al", "Al", "Al", "Al", "Al", "Al", "Al", "Bi", "Bi", "Bi", "Bi", "Bi", "Bi", "Bi", "Bi", "Bi", "Bi", "Bi", "O", "O", "O", "O", "O", "O", "O", "O", "O", "O", "O", "O", "O", "O", "O", "O", "O", "O", "O", "O", "O", "O", "O", "O", "O", "O", "O", "O", "O", "O", "O", "O", "O", "O", "O", "O", "O", "O", "O", "Ta", "Ta", "Ta", "Ta", "Ta", "Ta", "Ta", "Ta", "Ta", "Ta", "Ta", "Ta", "Ta", "Na", "Na", "Na", "Na", "Na", "Na", "Na", "Na", "Na", "Na", "Na", "Na", "Na"], "cell": [[5.49, 0.0, 0.0], [0.0, 5.49, 0.0], [0.0, 0.0, 45.769128]], "positions": [[1.188412, 1.514263, 45.536305], [1.411031, 1.335146, 7.191742], [1.411326, 1.334559, 14.659986], [4.156031, 1.409854, 7.71275], [4.168178, 1.423008, 15.133488], [1.461738, 4.288059, 45.506089], [1.333969, 4.080146, 7.191742], [1.318101, 4.0715, 14.653041], [4.078969, 4.154854, 7.71275], [4.053196, 4.177992, 15.144826], [0.29453, 0.146424, 1.859322], [0.303349, 0.136115, 9.315307], [0.24062, 0.139041, 16.770208], [2.398152, 2.810508, 1.901564], [2.441651, 2.881115, 9.315307], [2.481822, 2.887803, 16.763577], [1.363249, 1.3579, 4.00627], [1.411031, 1.335146, 11.438873], [1.369957, 1.372902, 18.834627], [4.081543, 1.338553, 3.448155], [4.156031, 1.409854, 10.917865], [4.242759, 1.575255, 18.458397], [1.348247, 4.093167, 4.012572], [1.333969, 4.080146, 11.438873], [1.26348, 4.023631, 18.830932], [4.100811, 4.11434, 3.457461], [4.078969, 4.154854, 10.917865], [4.015068, 4.252507, 18.437039], [5.172351, 5.352801, 5.591436], [5.186651, 5.353885, 13.04143], [3.049763, 2.606474, 5.589465], [3.048349, 2.608885, 13.04143], [3.000608, 2.712206, 20.515914], [0.006325, -0.019875, -0.098941], [0.0, 0.0, 7.452246], [-0.018852, -0.004413, 14.89594], [2.745, 2.745, 7.452246], [2.770905, 2.739101, 14.897487], [0.018037, -0.023261, 3.730786], [0.0, 0.0, 11.178369], [0.036225, -0.097358, 18.647385], [2.737425, 2.770452, 3.742428], [2.745, 2.745, 11.178369], [2.716374, 2.740471, 18.655131], [2.948393, 5.317092, 1.881596], [2.840397, 5.180276, 9.315307], [2.850423, 5.132613, 16.783376], [5.437816, 2.402365, 1.850309], [5.394603, 2.435276, 9.315307], [5.482607, 2.393955, 16.735828], [2.661725, 0.312751, 5.58613], [2.649603, 0.309724, 13.04143], [0.103662, 3.046404, 5.601072], [0.095397, 3.054724, 13.04143], [0.032991, 2.520641, 20.192463], [1.106756, 1.655958, 22.241769], [1.161782, 1.581372, 29.948765], [1.157686, 1.583159, 37.725237], [3.898692, 1.183572, 22.730022], [3.906782, 1.163628, 30.481243], [3.896461, 1.169526, 38.260256], [4.041497, 1.297587, 0.30987], [1.607696, 4.381787, 22.203661], [1.583218, 4.326372, 29.948765], [1.578576, 4.325394, 37.723713], [4.334925, 3.922013, 22.686974], [4.328218, 3.908628, 30.481243], [4.314571, 3.907533, 38.261154], [4.186356, 4.097009, 0.3069], [0.366866, 0.091395, 24.388836], [0.368506, 0.07381, 32.15927], [0.351529, 0.071861, 39.944062], [2.379433, 2.857963, 24.394067], [2.376494, 2.81881, 32.15927], [2.351173, 2.82274, 39.924862], [1.159602, 1.593785, 26.592576], [1.161782, 1.581372, 34.369774], [1.166333, 1.575837, 42.149345], [3.905064, 1.171284, 26.062563], [3.906782, 1.163628, 33.837296], [3.895988, 1.166869, 41.613467], [1.587242, 4.341038, 26.605188], [1.583218, 4.326372, 34.369774], [1.572714, 4.31253, 42.153007], [4.335054, 3.914887, 26.062752], [4.328218, 3.908628, 33.837296], [4.312715, 3.904743, 41.623128], [5.188899, 5.625648, 20.506977], [5.11673, 5.422965, 28.271889], [5.121494, 5.41619, 36.047801], [5.129426, 5.438318, 43.849149], [3.116373, 2.675585, 28.272806], [3.113506, 2.67119, 36.047801], [3.132806, 2.665502, 43.806472], [0.025752, -0.061764, 22.451096], [0.0, 0.0, 30.215004], [-0.003908, -0.001486, 38.028229], [2.75852, 2.699369, 22.447662], [2.745, 2.745, 30.215004], [2.738736, 2.744893, 37.961003], [2.638904, 2.780013, -0.138969], [0.000531, 0.006162, 26.335866], [0.0, 0.0, 34.103535], [-0.031099, -0.004661, 41.965773], [2.745827, 2.753723, 26.329771], [2.745, 2.745, 34.103535], [2.717024, 2.744521, 41.810246], [2.761951, 5.347046, 24.403611], [2.760424, 5.362081, 32.15927], [2.743127, 5.371522, 39.929564], [5.479242, 2.589658, 24.399731], [5.474576, 2.617081, 32.15927], [5.453074, 2.60481, 39.934212], [2.763204, -0.08827, 20.319683], [2.729906, 0.135869, 28.278762], [2.729576, 0.127919, 36.047801], [2.716545, 0.108816, 43.795021], [0.016091, 2.877361, 28.275964], [0.015424, 2.872919, 36.047801], [-0.019317, 2.850494, 43.786747]]}}, "run_times": ["r²SCAN relaxation of a strained layer in the DFT code, 4 runs (20 atoms): 43 to 94 s each on 16 vCPUs (Intel Xeon).", "r²SCAN bands and permittivity of a strained layer in the DFT code, 2 runs (20 atoms): 43 to 55 s each on 16 vCPUs (AMD EPYC).", "r²SCAN, HSE06, dielectric-dependent hybrid and spin–orbit levels of a strained layer in the DFT code, 2 runs (20 atoms): 72 to 80 s each on 16 vCPUs (AMD EPYC).", "r²SCAN relaxation of the superlattice (120 atoms): 245 s on 16 vCPUs (AMD EPYC)."]}